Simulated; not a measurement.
{"material": "amorphous As₂₈Ge₁₇Se₅₅", "family": "selector and phase-change alloys", "design": {"base": "Se", "second": "As", "second_percent": 28, "third": "Ge", "third_percent": 17, "fourth": null, "fourth_percent": 0}, "nominal_atomic_percent": {"As": 28.0, "Ge": 17.0, "Se": 55.0}, "method": "One cell of this glass, which learned potentials quenched from the melt and DFT then relaxed. One cell's values scatter about the glass's. The melts were cooled under a load, which was chosen to bring six trial glasses near their measured densities. So fast a quench leaves more disorder than a real glass has, and the composition may really crystallise or unmix. VASP then calculated the cells in r²SCAN+rVV10 at one k-point, without spin. A cell counts as relaxed if no force is over 0.15 eV/Å. A learned potential proposes how the ions follow a strain or a field, and directions in which it slides are pinned. That can leave one cell's modulus a fifth too high. The moduli are Voigt's averages, an upper bound. Neighbours are counted within 0.4 Å of the sum of their covalent radii but not across four-membered rings, and their means are over the atoms. The mean bond length averages each kind of bond's median. The formation energy is from the elements' crystals and molecules, whose runs had their own cutoff and k-meshes, with no correction. The electrons' responses are plain r²SCAN's. The spectrum is of independent electrons on a finer mesh, with the empty bands raised by HSE06's shift. Tauc's line is fitted where α is 100,000 to 400,000 per cm. The index is at 1550 nm, from that spectrum alone. The index leaves out the defects' absorption, below the Tauc gap or under 0.25 eV in r²SCAN. A nearly gapless cell's index can be a fifth from the others'.", "check_against_measurements": {"summary": "Against measurements on chalcogenide films and glasses, this method's mean error, and its root-mean-square error in a change, were: density 3% low and 4% (32 cases, and 1 with no value); Young's modulus 14% low and 20% (32 cases); index 7% high and 11% (18 cases); dielectric constant κ 4% high and 24% (8 cases, and 2 with no value); Tauc gap 22% low and 29% (27 cases). Over amorphous materials of all sorts, they were 1% high and 2% for 50 bond lengths, and 1% high and 13% for 53 coordination numbers. Between like materials the Tauc gap did no better than predicting no change. There were too few cases to judge dielectric constant κ. No formation energy or thermal conductivity was compared.", "properties": {"density": {"bar": "met", "least_change_taken_as_resolved": "10%"}, "Young's modulus": {"bar": "missed, with an error in a change of 20%, against a bar of 13% and 44% for predicting no change", "least_change_taken_as_resolved": "22%"}, "refractive index": {"bar": "missed, with an error in a change of 11%, against a bar of 3.5% and 22% for predicting no change", "least_change_taken_as_resolved": "13%"}, "mean bond length": {"bar": "missed, with an error in a change of 2.7% among films, against a bar of 2% and 22% for predicting no change", "least_change_taken_as_resolved": "4%"}, "mean coordination number": {"bar": "missed, with an error in a change of 13% (15% among films), against a bar of 10% and 69% for predicting no change", "least_change_taken_as_resolved": "17%"}}, "failed": {"Tauc gap, between like materials": "an error in a change of 29%, against a bar of 9% and 24% for predicting no change"}}, "atoms_in_the_cell": {"As": 28, "Ge": 17, "Se": 55}, "density_g_per_cm3": 4.326, "youngs_modulus_gpa": 17.775, "mean_coordination": 2.62, "mean_bond_length_angstrom": 2.417, "formation_energy_ev_per_atom": -0.113, "bulk_modulus_gpa": 12.639, "shear_modulus_gpa": 7.022, "failures": [], "structure_from_the_learned_potential": {"cubic_cell_side_angstrom": 14.277, "positions_angstrom": {"As": [[7.928, 13.53, 13.711], [2.966, 1.789, 7.764], [11.958, 13.857, 12.047], [6.118, 5.546, 8.02], [7.494, 1.895, 10.124], [13.848, 12.291, 3.43], [9.727, 2.244, 11.07], [5.76, 2.814, 4.321], [8.142, 10.652, 2.985], [6.053, 11.757, 3.795], [6.885, 13.29, 7.974], [3.463, 2.081, 3.694], [2.652, 6.902, 12.508], [11.699, 6.958, 3.976], [10.268, 2.249, 0.612], [4.356, 10.531, 7.862], [1.01, 9.565, 0.406], [4.523, 5.852, 13.907], [1.763, 0.101, 9.282], [5.633, 13.554, 2.082], [2.015, 7.961, 1.957], [5.558, 8.426, 4.741], [4.229, 2.561, 1.313], [9.889, 0.648, 13.015], [3.032, 9.281, 13.243], [7.113, 4.625, 11.194], [0.1, 3.618, 3.064], [9.671, 8.563, 10.185]], "Ge": [[1.86, 11.525, 5.441], [10.655, 12.503, 7.783], [13.233, 1.18, 0.734], [11.408, 8.15, 11.963], [9.391, 9.866, 14.188], [11.36, 9.571, 8.609], [4.197, 11.123, 10.328], [2.392, 1.783, 10.949], [11.396, 11.604, 12.785], [11.082, 3.904, 4.451], [5.389, 5.137, 4.995], [12.044, 6.169, 9.32], [5.815, 7.921, 10.729], [0.591, 8.619, 3.874], [14.131, 2.959, 9.205], [9.139, 1.245, 6.422], [4.718, 14.045, 12.829]], "Se": [[1.762, 9.219, 5.88], [4.174, 2.699, 9.663], [10.383, 7.715, 14.051], [3.985, 5.561, 6.862], [8.926, 13.172, 9.279], [3.663, 7.04, 10.352], [13.85, 13.728, 13.527], [9.156, 4.164, 12.401], [0.128, 7.356, 0.636], [7.444, 5.766, 6.02], [13.029, 10.017, 3.278], [4.611, 9.974, 3.153], [7.207, 6.967, 12.327], [4.874, 13.413, 10.536], [9.253, 10.907, 12.015], [6.344, 3.445, 2.084], [12.984, 9.942, 12.144], [9.716, 6.425, 9.136], [10.778, 5.785, 5.858], [10.878, 11.48, 0.833], [2.14, 10.566, 11.399], [13.986, 6.527, 4.625], [11.187, 5.129, 2.426], [6.697, 10.92, 7.599], [11.372, 0.693, 2.094], [10.244, 10.458, 6.655], [2.854, 4.461, 0.705], [2.193, 4.039, 4.212], [0.742, 3.456, 11.346], [12.076, 3.911, 8.6], [7.296, 9.708, 0.938], [5.989, 10.137, 11.493], [14.086, 12.655, 5.8], [12.339, 11.684, 9.251], [8.254, 2.825, 8.014], [6.585, 1.202, 13.196], [0.847, 1.48, 2.087], [11.285, 0.178, 6.565], [3.539, 12.529, 6.784], [12.315, 3.021, 13.822], [13.761, 0.621, 9.06], [9.175, 2.491, 4.374], [8.035, 13.887, 1.811], [7.949, 8.782, 4.433], [1.292, 3.446, 7.425], [6.599, 7.869, 8.49], [7.648, 13.801, 5.74], [4.932, 12.27, 0.145], [13.105, 2.789, 4.958], [2.715, 0.941, 13.139], [13.043, 7.955, 8.064], [5.06, 6.648, 3.208], [12.782, 6.266, 11.567], [5.166, 3.986, 12.496], [1.961, 12.016, 3.113]]}}, "structure_relaxed_by_dft": {"cubic_cell_side_angstrom": 14.336, "positions_angstrom": {"As": [[7.959, 13.535, 13.607], [3.048, 1.697, 7.86], [11.996, 13.813, 12.037], [6.047, 5.705, 8.116], [7.611, 2.023, 10.203], [13.862, 12.297, 3.466], [9.874, 2.297, 11.14], [5.479, 2.857, 4.697], [8.196, 10.667, 2.975], [6.084, 11.795, 3.726], [6.844, 13.397, 7.958], [3.415, 2.077, 3.536], [2.872, 6.963, 12.652], [11.722, 6.953, 3.955], [10.266, 2.164, 0.624], [4.342, 10.576, 7.965], [1.0, 9.617, 0.41], [4.914, 5.99, 13.905], [1.839, 0.081, 9.471], [5.716, 13.63, 2.007], [1.992, 7.986, 1.934], [5.469, 8.564, 4.721], [4.519, 2.729, 1.342], [9.96, 0.612, 13.033], [3.086, 9.404, 13.351], [7.285, 4.631, 11.132], [0.008, 3.542, 2.971], [9.663, 8.514, 10.242]], "Ge": [[1.842, 11.511, 5.485], [10.599, 12.571, 7.891], [13.274, 1.105, 0.689], [11.438, 8.106, 11.963], [9.446, 9.809, 14.22], [11.312, 9.581, 8.677], [4.203, 11.241, 10.411], [2.425, 1.884, 11.042], [11.464, 11.552, 12.798], [11.072, 3.891, 4.446], [5.126, 5.243, 5.115], [12.085, 6.17, 9.277], [5.909, 8.053, 10.774], [0.595, 8.61, 3.889], [14.216, 2.92, 9.18], [9.201, 1.238, 6.483], [4.728, 14.203, 12.891]], "Se": [[1.818, 9.185, 5.884], [4.194, 2.776, 9.708], [10.469, 7.666, 14.091], [3.871, 5.82, 7.056], [8.853, 13.371, 9.341], [3.746, 7.157, 10.448], [13.903, 13.711, 13.54], [9.275, 4.211, 12.472], [0.087, 7.41, 0.597], [7.274, 5.77, 6.028], [13.081, 9.996, 3.317], [4.619, 10.052, 3.009], [7.319, 7.121, 12.368], [4.89, 13.546, 10.596], [9.31, 10.861, 12.042], [6.544, 3.283, 2.584], [13.037, 9.896, 12.12], [9.75, 6.382, 9.129], [10.725, 5.803, 5.812], [10.962, 11.422, 0.791], [2.156, 10.615, 11.469], [14.026, 6.505, 4.599], [11.192, 5.133, 2.42], [6.669, 11.012, 7.622], [11.407, 0.598, 2.057], [10.133, 10.524, 6.775], [3.245, 4.714, 0.891], [2.121, 4.008, 4.062], [0.732, 3.538, 11.315], [12.193, 3.93, 8.5], [7.357, 9.681, 0.927], [6.001, 10.265, 11.574], [14.122, 12.642, 5.842], [12.28, 11.71, 9.34], [8.332, 2.87, 8.024], [6.656, 1.226, 13.249], [0.814, 1.408, 2.057], [11.333, 0.156, 6.685], [3.458, 12.545, 6.887], [12.323, 2.998, 13.941], [13.893, 0.562, 9.169], [9.206, 2.43, 4.408], [8.14, 13.811, 1.665], [7.894, 8.801, 4.413], [1.321, 3.247, 7.352], [6.649, 8.008, 8.505], [7.743, 13.818, 5.764], [4.942, 12.365, 0.085], [13.101, 2.763, 4.91], [2.814, 1.189, 13.282], [13.015, 8.017, 8.034], [4.848, 6.725, 3.291], [12.835, 6.242, 11.532], [5.346, 4.067, 12.501], [1.918, 12.04, 3.151]]}}, "run_times": ["melt and quench on a learned NEP in LAMMPS, and an anneal on PET-MAD-S 1.6, 6 runs (100 atoms): 1,103 to 1,151 s each on 4 vCPUs (AMD EPYC).", "r²SCAN+rVV10 relaxation in VASP, 6 runs (100 atoms): 628 to 1,268 s each on 16 vCPUs (AMD EPYC, Intel Xeon).", "r²SCAN response to a field in VASP, 4 runs (100 atoms): 1,209 to 2,329 s each on 16 vCPUs (AMD EPYC, Intel Xeon).", "r²SCAN+rVV10 force constants in VASP, 4 runs (100 atoms): 415 to 793 s each on 16 vCPUs (AMD EPYC, Intel Xeon).", "r²SCAN+rVV10 elastic constants in VASP, 6 runs (100 atoms): 778 to 972 s each on 16 vCPUs (AMD EPYC, Intel Xeon).", "HSE06 levels in VASP, 4 runs (100 atoms): 146 to 194 s each on 16 vCPUs (AMD EPYC, Intel Xeon).", "r²SCAN optical spectrum in VASP, 4 runs (100 atoms): 339 to 543 s each on 16 vCPUs (AMD EPYC, Intel Xeon)."]}